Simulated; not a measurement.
{"property": "core-level binding energies and their shifts (XPS)", "surface": "bare monoclinic HfO₂(001)", "species": "SiMe4 (tetramethylsilane), adsorbed whole. 1 of its C is bonded to 1 Hf of the surface.", "structure_from": "r²SCAN+rVV10 in our DFT code relaxed it, after a search with a learned potential. It's the lowest structure found in which the adsorbate stays whole, and its reactions, which may lead lower, weren't searched for. In that functional it lies at -0.67 eV from the clean slab and the free adsorbate.", "series": ["Core levels after adsorption of trimethylsilyl compounds, Me3SiX, on bare monoclinic HfO₂(001), changing the group X", "Core levels after adsorption of the methylchlorosilanes on bare monoclinic HfO₂(001), changing the number of Cl", "Core levels after adsorption of the methylsilanes on bare monoclinic HfO₂(001), changing the number of methyl groups", "Core levels after adsorption of the compounds SiX4 on bare monoclinic HfO₂(001), changing the ligands", "Core levels after adsorption of SiMe4 on monoclinic HfO₂(001), changing how the surface is ended"], "slab": "The slab was cut from the bulk crystal, with 4 trilayers, of which the lowest is held. Its back is bare and relaxed. Here its cell has 64 O, 32 Hf, Si, 4 C and 12 H in all, on 1.06 nm², which makes 0.95 of the added species per nm². The clean face is metastable, as a rearranged form of a slab of 96 atoms lies about 0.4 eV lower in r²SCAN+rVV10.", "definition": "A binding energy is the energy that takes one electron out of that atom's core shell, with the other electrons relaxed and the nuclei held, as in the main line of an X-ray photoelectron spectrum (XPS). It counts from the clean face's vacuum level, with the substrate's own lines held where they are on the clean face, as spectra are aligned in practice. A measured spectrum counts from the sample's Fermi level, and so lies several eV lower, so it's the distances between the lines here, the substrate's included, that compare with one. A shift is this line less the other, so that a positive one is a higher binding energy. Its initial-state part is the change in the depth of the shell's Kohn–Sham level without a hole, and its final-state part is the rest, which is negative where the hole is better screened. Satellites, multiplets and vibrations are left out.", "method": "Plane-wave PAW DFT in VASP 6.6.1, in r²SCAN, HSE06 and PBEsol, all on that one structure, with a cutoff of 450 eV, real-space projectors, Gaussian smearing of 0.05 eV, the Γ point, and the Coulomb kernel cut off across the vacuum. The PAW files are O, Hf_sv_GW, Si_GW, C and H. Each energy is the difference of two self-consistent total energies, with and without the hole (ΔSCF). The hole is spherical and has no spin, and the rest of the core is frozen. The runs have no spin. The electron leaves the slab. Our own classical correction turns the thin slab, with a hole in every cell, into a thick solid with one hole. It treats the hole as a charge in a layered dielectric (after Komsa and Pasquarello, Phys. Rev. Lett. 110, 095505, 2013), whose permittivity is the slab's own answer to a field in r²SCAN. With a hole the bands' fillings are held, with few or no empty bands, so VASP's warnings of too few bands and of their order are expected. The energy is minimised until a step gains under 3 meV, or for at most 16 steps (twice, if those still gain over 30), in PBEsol from the ground state's orbitals, and then in each other functional from the last one's. That aims at the state which grows out of the ground state, though where the hole pulls an empty level down, electrons can drift into it. Charges are Bader's, from critic2, and count the hole's own. They're only a rough guide to a shift, since a hole makes its atom's basin swell, and the border between two atoms of one element moves easily. So a species' gain of Bader electrons overstates what the hole draws from the slab, most of all where its atom is bonded to the surface. A bond here is a distance within about 0.4 Å of the sum of two covalent radii.", "scale": "The calculation gives only differences, so each functional is made to match one measured line of each element, which no shift depends on: Si 2p3/2 at 107.1 eV in SiH4 gas (our estimate from the 107.3 eV that Ozaki et al., 2016 give for Si 2p, which we take for the doublet's centre); C 1s at 290.84 eV in CH4 gas (as given by Wang and Chong, 2025); Hf 4f7/2 at 14.2 eV from the Fermi level in hafnium (as given by the X-Ray Data Booklet), with HSE06 made to match r²SCAN on HfCl4 gas instead; O 1s at 539.9 eV in H2O gas (as given by Ozaki et al., 2016). ", "known_errors": "Our lab check was on OH, water and small molecules on oxides, half of them on TiO₂. r²SCAN missed 14 measured shifts between two lines of one element in one sample by 0.30 eV on average, or 11% of their mean size (HSE06 by 0.31 eV and PBEsol by 0.29 eV), and by 1.1 at most, and had the right sign in 14 of the 14 of 0.2 eV or more. It missed 4 distances between lines of unlike elements by 0.34 eV on average, or 0.16% (HSE06 by 0.26 eV and PBEsol by 0.53 eV), and by 0.5 at most. That met our own marks. It had no case like this one, with such a species on this sort of substrate, so these values' errors may be larger. A transition metal's own line in a compound is less sure: r²SCAN missed 6 measured shifts of Ti, Cr, Fe and Co between gases by 0.45 eV on average, or 18% (HSE06 by 0.30 eV). The scale of Hf is set in a metallic crystal, and carries over to other materials less well. On such scales r²SCAN's binding energies of gases were off from measurements by -0.1 to +0.1 eV for Sn, -1.2 to -0.3 eV for Ti, -1.1 to -0.3 eV for Cr, +0.3 to +0.4 eV for Fe and +0.2 to +0.9 eV for Co (at most 0.3%), and no other element was tested. A distance between such a line and another element's has that error too, and shifts between like compounds should be surer. On the molecules by which we chose the PAW files, r²SCAN's shifts differed on average from those of all-electron PySCF, whose whole core relaxes, by 0.18 eV for Si (7%; 6 molecules; 0.11 eV in the final-state part alone), 0.05 eV for C (1%; 10 molecules; 0.03 eV in the final-state part alone), 0.04 eV for Hf (2%; 3 molecules; 0.25 eV in the final-state part alone) and 0.03 eV for O (2%; 8 molecules; 0.05 eV in the final-state part alone). In tests on a few insulators and semiconductors, a line moved by 0.03 eV on average and 0.16 at most with the holes twice as far apart, at the same coverage (21 holes, in PBEsol); by 0.03 eV on average and 0.10 at most with a thicker slab (9 holes, in PBEsol); by 0.01 eV on average and 0.08 at most with a finer k-mesh (15 holes, in PBEsol); by 0.03 eV on average and 0.13 at most with a cutoff of 600 eV and exact projectors (9 holes, in r²SCAN). Between our thin slabs of one compound, the distance of the substrate's own lines from each other varies by up to about 0.4 eV (0.7 in SrTiO₃). No shift of a surface species from a free molecule was checked against measurements, and such a one also has the error of the face's vacuum level. The lines are for this coverage, and include the field of the species in the other cells. In three PBEsol tests outside metals, a quarter of the coverage moved a line by 0.14 to 0.37 eV, or 14 to 27% of the species' change to the vacuum level. A line also depends on its structure: bonds 0.02 Å shorter moved one molecule's Hf 4f by 0.22 eV.", "substrate": {"about": "Its own lines are of a hole on one atom near the clean slab's middle, which is only 5 Å under its outermost atoms, moved by their initial-state shifts to the mean of that element's atoms there.", "binding_energy_eV": {"Hf 4f7/2": {"r²SCAN": 22.11, "HSE06": 22.1, "PBEsol": 21.76}, "O 1s": {"r²SCAN": 536.05, "HSE06": 536.04, "PBEsol": 536.18}}, "standard_deviation_of_those_atoms'_levels_in_r²SCAN_eV": {"Hf": 0.02, "O": 0.19}, "electronic_permittivity_in_the_slab's_middle_in_r²SCAN": 4.2, "change_of_the_vacuum_level_from_the_clean_face's_in_r²SCAN_eV": -0.63}, "lines": [{"line": "Si 2p3/2", "atom": "Si1", "which_is": "Si in SiMe4, bonded to 4 C", "atoms_like_it_with_itself": 1, "bond_lengths_ang": {"C": [1.87, 1.87, 1.87, 1.9]}, "height_over_the_clean_face's_outermost_heavy_atom_ang": 3.1, "binding_energy_eV": {"r²SCAN": 105.73, "HSE06": 105.76, "PBEsol": 105.71}, "shifts": [{"from": "free SiMe4's Si bonded to 4 C", "eV": {"r²SCAN": 0.03, "HSE06": 0.04, "PBEsol": -0.02}, "initial-state_part_in_r²SCAN_eV": 1.04, "final-state_part_in_r²SCAN_eV": -1.01}], "in_r²SCAN": {"bader_charge_without_and_with_the_hole_e": [2.78, 1.83], "species'_gain_of_bader_electrons_with_the_hole": 0.1, "correction_for_the_hole's_images_already_included_eV": 3.69}}, {"line": "C 1s", "atom": "C2", "which_is": "C in SiMe4, bonded to 3 H and Si, and to Hf of the surface", "atoms_like_it_with_itself": 1, "bond_lengths_ang": {"H": [1.09, 1.1, 1.1], "Si": [1.9], "surface Hf": [2.75]}, "height_over_the_clean_face's_outermost_heavy_atom_ang": 1.5, "binding_energy_eV": {"r²SCAN": 289.59, "HSE06": 289.63, "PBEsol": 289.59}, "shifts": [{"from": "free SiMe4's C bonded to 3 H and Si", "eV": {"r²SCAN": -0.15, "HSE06": -0.13, "PBEsol": -0.21}, "initial-state_part_in_r²SCAN_eV": 1.36, "final-state_part_in_r²SCAN_eV": -1.51}], "in_r²SCAN": {"bader_charge_without_and_with_the_hole_e": [-0.81, -1.48], "species'_gain_of_bader_electrons_with_the_hole": 0.14, "correction_for_the_hole's_images_already_included_eV": 3.43}}, {"line": "C 1s", "atom": "C3", "which_is": "C in SiMe4, bonded to 3 H and Si", "atoms_like_it_with_itself": 3, "bond_lengths_ang": {"H": [1.09, 1.09, 1.09], "Si": [1.87]}, "height_over_the_clean_face's_outermost_heavy_atom_ang": 3.6, "binding_energy_eV": {"r²SCAN": 289.67, "HSE06": 289.7, "PBEsol": 289.68}, "shifts": [{"from": "free SiMe4's C bonded to 3 H and Si", "eV": {"r²SCAN": -0.07, "HSE06": -0.05, "PBEsol": -0.12}, "initial-state_part_in_r²SCAN_eV": 0.76, "final-state_part_in_r²SCAN_eV": -0.83}], "in_r²SCAN": {"bader_charge_without_and_with_the_hole_e": [-0.7, -1.36], "species'_gain_of_bader_electrons_with_the_hole": 0.07, "range_of_the_like_atoms'_initial-state_shifts_from_this_one_eV": [-0.13, 0.03], "correction_for_the_hole's_images_already_included_eV": 3.76}}, {"line": "Hf 4f7/2", "atom": "Hf4", "which_is": "surface Hf bonded to 5 O, and to C of the species", "atoms_like_it_with_itself": 1, "bond_lengths_ang": {"O": [1.97, 2.01, 2.06, 2.12, 2.29], "species C": [2.75]}, "height_over_the_clean_face's_outermost_heavy_atom_ang": -0.8, "binding_energy_eV": {"r²SCAN": 22.23, "HSE06": 22.25, "PBEsol": 21.86}, "shifts": [{"from": "the substrate's own line", "eV": {"r²SCAN": 0.12, "HSE06": 0.14, "PBEsol": 0.1}, "initial-state_part_in_r²SCAN_eV": 0.04, "final-state_part_in_r²SCAN_eV": 0.08}], "in_r²SCAN": {"bader_charge_without_and_with_the_hole_e": [2.59, 2.7], "correction_for_the_hole's_images_already_included_eV": 3.08}}], "agreement_of_the_functionals": {"shifts_whose_sign_they_agree_on": 2, "shifts_whose_sign_they_disagree_on": 0, "other_shifts_within_0.1_eV_of_zero_in_one_or_more": 2, "their_mean_span": "0.06 eV, where the shifts are nearly zero"}, "clean_face's_top_atoms'_binding_energies_in_r²SCAN_eV": ["Hf bonded to 5 O, 0.9 Å deep: 22.14", "Hf bonded to 6 O, 1.1 Å deep: 21.97"], "structure": {"about": "In Å, with z along the outward normal. The atoms with lines are numbered, and the rest of the species and the slab's nearest atoms follow.", "cell_ang": [[10.179, 0.0, 0.0], [0.0, 10.368, 0.0], [0.0, 0.0, 26.0]], "atoms": ["Si1 0.00 0.00 0.00", "C2 0.55 0.90 -1.58", "C3 1.40 -1.12 0.54", "Hf4 1.36 2.09 -3.93", "H 1.34 1.62 -1.32", "H -0.33 1.41 -1.98", "H 0.95 0.11 -2.23", "C -0.35 1.31 1.29", "H -1.14 1.99 0.95", "H -0.68 0.85 2.23", "H 0.54 1.90 1.51", "C -1.54 -0.99 -0.36", "H -2.31 -0.37 -0.83", "H -1.96 -1.41 0.56", "H -1.32 -1.82 -1.04", "H 2.32 -0.55 0.71", "H 1.60 -1.87 -0.23", "H 1.15 -1.65 1.46", "O 2.61 3.37 -4.74", "O 0.16 3.49 -3.12", "O 0.58 0.56 -5.07", "O 3.01 0.86 -3.43", "O 0.25 3.06 -5.68", "O 0.14 -1.88 -3.12", "O -2.21 0.83 -3.38", "Hf -1.00 -0.54 -4.21", "Hf 1.72 4.21 -6.56", "O 3.35 0.22 -6.13", "Hf -1.02 4.68 -4.22", "O -2.20 6.03 -3.36", "Hf -0.54 1.62 -6.92"]}, "run_times": ["the ground state of a slab in VASP, in PBEsol and then r²SCAN and then HSE06, with its answer to a field (113 atoms): 1,902 s on 16 vCPUs (AMD EPYC).", "a core hole of a slab in VASP, in PBEsol and then r²SCAN and then HSE06, 4 runs (113 atoms): 1,130 to 1,623 s each on 16 vCPUs (AMD EPYC)."]}